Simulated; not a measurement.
{"series": "surface segregation, as the face changes (dopant: Sb; crystal: Ge; cover: none)", "what_changes": "the face", "about": "These values are gathered from the members' own records, and the series may have further members that aren't given here. A pair of members is compared in the methods that have both. The methods disagree on it if two put it in opposite orders, each by more than any stated margin, and it's otherwise too close to tell if one is within that margin. Signs are counted likewise. A percentage is null where the mean size is within the margin. Agreement between methods doesn't show that they're right.", "quantities": [{"quantity": "the segregation energy from a deep layer to the lowest site in the outermost layer of the atoms that it replaces, with any cover left in place, in eV", "methods_and_checks": ["Plane-wave PAW DFT on slabs in the DFT code, with no zero-point terms. The structures were relaxed with r²SCAN+rVV10, and any other method is a single point on those. This sort of step missed our check against measurements. Against 6 measured segregation enthalpies on Si(001) and Ge(001), r²SCAN+rVV10 was off by 0.29 eV on average (53% of their mean size), and too low in 4. On the same structures the error was 0.30 eV (53%) in HSE06-D3(BJ), 0.26 eV (47%) in rev-vdW-DF2, 0.28 eV (51%) in RPBE. Of 9 differences over 0.3 eV between those cases, r²SCAN+rVV10 had the right sign in 8, and was off by 0.39 eV (72%) on average. The references are all one laboratory's, from growth that may not have reached equilibrium, and no compound was checked. RPBE has no dispersion term, so can put a state that dispersion binds, as it does a large adsorbed molecule, far too high. The methods' agreement is therefore also counted without it. "], "members": [{"member": "(001)-2×1, in a cell of four dimers", "note": "Its own record lists a doubt.", "r²SCAN+rVV10": -1.24, "HSE06-D3(BJ)": -1.17, "rev-vdW-DF2": -0.95, "RPBE": -1.03}, {"member": "(111)-2×2 with adatoms", "note": "Its own record lists a doubt.", "r²SCAN+rVV10": -1.09, "HSE06-D3(BJ)": -0.93, "rev-vdW-DF2": -0.97, "RPBE": -0.99}], "agreement": {"margin": 0.03, "all methods but RPBE": {"on_each_member's_sign": {"agree": 2, "disagree": 0}, "on_each_pair's_order": {"agree": 0, "disagree": 0, "too_close_to_tell": 1}}, "all methods": {"on_each_member's_sign": {"agree": 2, "disagree": 0}, "on_each_pair's_order": {"agree": 0, "disagree": 0, "too_close_to_tell": 1}}, "HSE06-D3(BJ) against r²SCAN+rVV10": {"on_each_member's_sign": {"agree": 2, "disagree": 0}, "on_each_pair's_order": {"agree": 1, "disagree": 0}, "mean_difference": 0.115, "mean_absolute_difference_as_percent_of_the_mean_size": 9.9, "mean_absolute_difference_in_changes_between_members_as_percent_of_their_mean_size": 60.0}, "rev-vdW-DF2 against r²SCAN+rVV10": {"on_each_member's_sign": {"agree": 2, "disagree": 0}, "on_each_pair's_order": {"agree": 0, "disagree": 0, "too_close_to_tell": 1}, "mean_difference": 0.205, "mean_absolute_difference_as_percent_of_the_mean_size": 17.6, "mean_absolute_difference_in_changes_between_members_as_percent_of_their_mean_size": 113.3}, "RPBE against r²SCAN+rVV10": {"on_each_member's_sign": {"agree": 2, "disagree": 0}, "on_each_pair's_order": {"agree": 1, "disagree": 0}, "mean_difference": 0.155, "mean_absolute_difference_as_percent_of_the_mean_size": 13.3, "mean_absolute_difference_in_changes_between_members_as_percent_of_their_mean_size": 73.3}}}, {"quantity": "the segregation energy from a deep layer to the lowest site in the second outermost layer of the atoms that it replaces, with any cover left in place, in eV", "methods_and_checks": ["Plane-wave PAW DFT on slabs in the DFT code, with no zero-point terms. The structures were relaxed with r²SCAN+rVV10, and any other method is a single point on those. This sort of step missed our check against measurements. Against 6 measured segregation enthalpies on Si(001) and Ge(001), r²SCAN+rVV10 was off by 0.29 eV on average (53% of their mean size), and too low in 4. On the same structures the error was 0.30 eV (53%) in HSE06-D3(BJ), 0.26 eV (47%) in rev-vdW-DF2, 0.28 eV (51%) in RPBE. Of 9 differences over 0.3 eV between those cases, r²SCAN+rVV10 had the right sign in 8, and was off by 0.39 eV (72%) on average. The references are all one laboratory's, from growth that may not have reached equilibrium, and no compound was checked. RPBE has no dispersion term, so can put a state that dispersion binds, as it does a large adsorbed molecule, far too high. The methods' agreement is therefore also counted without it. "], "members": [{"member": "(001)-2×1, in a cell of four dimers", "note": "Its own record lists a doubt.", "r²SCAN+rVV10": -0.61, "HSE06-D3(BJ)": -0.63, "rev-vdW-DF2": -0.44, "RPBE": -0.53}, {"member": "(111)-2×2 with adatoms", "note": "Its own record lists a doubt.", "r²SCAN+rVV10": -1.16, "HSE06-D3(BJ)": -1.04, "rev-vdW-DF2": -0.96, "RPBE": -0.97}], "agreement": {"margin": 0.03, "all methods but RPBE": {"on_each_member's_sign": {"agree": 2, "disagree": 0}, "on_each_pair's_order": {"agree": 1, "disagree": 0}}, "all methods": {"on_each_member's_sign": {"agree": 2, "disagree": 0}, "on_each_pair's_order": {"agree": 1, "disagree": 0}}, "HSE06-D3(BJ) against r²SCAN+rVV10": {"on_each_member's_sign": {"agree": 2, "disagree": 0}, "on_each_pair's_order": {"agree": 1, "disagree": 0}, "mean_difference": 0.05, "mean_absolute_difference_as_percent_of_the_mean_size": 7.9, "mean_absolute_difference_in_changes_between_members_as_percent_of_their_mean_size": 25.5}, "rev-vdW-DF2 against r²SCAN+rVV10": {"on_each_member's_sign": {"agree": 2, "disagree": 0}, "on_each_pair's_order": {"agree": 1, "disagree": 0}, "mean_difference": 0.185, "mean_absolute_difference_as_percent_of_the_mean_size": 20.9, "mean_absolute_difference_in_changes_between_members_as_percent_of_their_mean_size": 5.5}, "RPBE against r²SCAN+rVV10": {"on_each_member's_sign": {"agree": 2, "disagree": 0}, "on_each_pair's_order": {"agree": 1, "disagree": 0}, "mean_difference": 0.135, "mean_absolute_difference_as_percent_of_the_mean_size": 15.3, "mean_absolute_difference_in_changes_between_members_as_percent_of_their_mean_size": 20.0}}}]}